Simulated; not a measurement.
{"formula": "Al2(CN2)3", "space_group": "R-3c", "property": "point defect", "of": {"defect": "Si on Al's site"}, "method": {"name": "HSE06 supercell at one k-point, with the atoms held where r²SCAN left them after a search in PBEsol, and corrected for its size", "program": "VASP 6.6.1, with our DFT code for the band gap and the permittivities, and pydefect 0.10.1 for the correction"}, "notes": ["Charges from +1 to −1 were calculated, in a supercell of 88 atoms whose images lie 10.9 Å apart. There, at one mean-value k-point, away from Γ, VASP relaxed ten defect structures with PBEsol, and then, with r²SCAN, the best at each charge that the defect held. A relaxation stops, often at its first step in the second functional, once it is predicted to gain under 4 meV more in the first or 8 meV in the second, and that gain is counted. One that runs out of steps may have up to 50 meV left. The size correction (after Kumagai and Oba) uses a static permittivity of 5.9 to 14.1 by axis.", "Only the nearest neighbours are listed, so longer bonds may be left out.", "The remaining notes are on the crystal's structure and ground state.", "The gap in r²SCAN is typically 20 to 30% too narrow, by our tests."], "caution": "Some of these results are doubtful; see the notes after them.", "values": {"host_band_gap_eV": 4.17, "stable_charges": null, "transition_levels": [{"charges": "+1/0", "above_valence_band_eV": null, "below_conduction_band_eV": null}, {"charges": "0/-1", "above_valence_band_eV": null, "below_conduction_band_eV": null}]}, "structure": {"cell": {"a": 5.429, "c": 27.472}, "sites": [["Al", "12c", 0, 0, 0.1652], ["C", "18e", 0.3137, 0, 0.25], ["N", "36f", 0.001, 0.3874, 0.54]], "relaxed_in": "r²SCAN", "starting_structure": "a calculated one from the Alexandria database"}, "ground_state": {"method": "r²SCAN", "program": "our DFT code", "energy_above_hull_meV_per_atom": 70, "magnetic_order": "none"}, "notes_on_the_results": {"notes": ["VASP then ran HSE06 on two of the defect's structures and on the perfect cell, with the atoms held. Those are the states that were stable in r²SCAN or might become so, and the hybrid hasn't tested any other charge. The valence-band top is the perfect cell's highest level, moved by r²SCAN's step from its k-point to the true top, and the gap of 4.2 eV is HSE06's by our DFT code.", "The study in r²SCAN has these doubts. At a charge of −1, but for the move of the conduction-band bottom to HSE06's, electrons are bound hardly more deeply than in the perfect crystal, if at all, and may lie on the host. So that charge isn't counted. Whether a charge more negative than 0 is stable isn't known, since that turns on an energy that this method can't give. The hybrid ran only on its structures, so a level beside a charge of −1 isn't settled here either.", "As the Fermi level rises through the gap, the defect's charge seems to go from +1 to 0, then −1. (+1/0) isn't settled: at a charge of 0, the search for a trapped electron found only one that has at most a quarter of its orbital on any one atom, and whose depth this method can't give. Such a carrier can still be a small polaron that one atom shares with its neighbours. By r²SCAN or r²SCAN+rVV10, with the self-interaction taken out, most that we examined had over two thirds of their orbital on seven atoms. Whatever that state's energy, the charges +1 and −1 cross 4.00 eV above the valence-band top and 0.17 eV below the conduction-band bottom, so the donor level is at least that deep. (0/−1) isn't settled: at a charge of 0, the search for a trapped electron found only one that has at most a quarter of its orbital on any one atom, and whose depth this method can't give. The charge of −1 may not be stable at all, since the state at a charge of 0 may lie lower.", "Counting from the valence-band top, the study from r²SCAN's energies, in the same gap, has (+1/−1) unsettled at 3.87 eV. Not all of that study's levels are settled.", "At a charge of +1, it has 6 N at 1.88 to 1.93 Å, where Al had 6 N at 1.98 to 2.04 Å. At a charge of −1, it has 6 N at 1.93 to 2.01 Å, where Al had 6 N at 1.98 to 2.04 Å.", "HSE06 often makes so wide a gap too narrow, by a few tenths of an eV or, in the widest, by over 2 eV, so levels may lie further from one edge or both than is given, and one just inside the true gap may be missed."], "on_the_method": {"known_error": "Twenty donors' levels were 0.13 eV from measured ones on average, but the eight deeper than 0.1 eV were 0.3 off and the worst 1.2."}}, "run_times": {"this_property": ["Our DFT code, r²SCAN single point (22 atoms, 49 k-points): 4 s on 4 vCPUs (AMD EPYC 9R45).", "Our DFT code, HSE06 single point with band energies (22 atoms, 25 k-points, bands at 2 k-points): 28 s on 16 vCPUs (AMD EPYC).", "Our DFT code, r²SCAN single point with band energies (22 atoms, 108 k-points, bands at 4 k-points): 8 s on 4 vCPUs (AMD EPYC).", "Our DFT code, r²SCAN DFPT Γ-point phonons, permittivity and Born charges with their ground state (22 atoms, 49 k-points, further k-points of its own for the field's response): 25 s on 16 vCPUs (AMD EPYC).", "pydefect, finite-size charge corrections, 18 runs: 2 to 4 s each on 4 vCPUs (AMD EPYC), summing to 42 s.", "Its runs, timed or not, include those on the perfect crystal, and the semilocal search for the defect's structures."]}}